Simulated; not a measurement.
{"formula": "Cs2CeNdS4", "space_group": "P-3m1", "property": "relaxed structure and formation energy", "method": {"name": "r²SCAN+rVV10", "program": "our DFT code"}, "notes": ["A learned potential took the relaxation's first steps, and DFT finished it. No distortion of lower symmetry was looked for, except any that an order of spins or orbitals brings, so the crystal may be unstable against one.", "The hull is built from a list of measured and predicted phases of these elements, in the same method. Most of those were relaxed by a learned potential and then loosely by DFT, which in a few left the potential's cell as it was.", "A label such as S1 counts that element's sites, in the structure's order.", "The formation energy is relative to bcc Cs, fcc Ce, double hcp Nd and orthorhombic S₈.", "Our list of phases has no other structure of this formula, so none was compared.", "Nd is calculated as trivalent, with its 4f electrons held in the core, so their moment and levels are left out. Its PAW file is pslibrary's, regenerated with an added f projector that was set by agreement with VASP.", "Holding 4f in the core leaves false steps in formation energy from one lanthanide to the next. The energy above the hull mostly cancels these steps. r²SCAN leaves the 4f electron of trivalent Ce at the Fermi level, which can make an insulator a metal. A partly filled 4f shell has several states in r²SCAN, and a calculation can end in one that is up to 0.1 eV per atom above the lowest. A frozen 4f shell overstates the lanthanides' contraction. In our r²SCAN tests against measured cells, insulators' volumes were typically 2% too large with Pr or Nd and 1 to 2% too small with Dy to Tm, against 0.5% too large with Y, La or Lu.", "Beside the open 4f shell of trivalent Ce, Eu or Yb, the gap in r²SCAN+rVV10 usually opens at the 4f levels, and was 4 to 8 times too narrow in our tests on five oxides.", "r²SCAN+rVV10 can choose the wrong magnetic order, or give one to a crystal that really has none.", "The moment on Ce is the spin alone, without the orbital moment, which opposes the spin and is usually larger."], "caution": "Some of these results are doubtful; see the notes after them.", "values": {"formation_energy_eV_per_atom": -2.133, "energy_above_hull_meV_per_atom": 1, "band_gap_eV": 0.56, "gap_is_direct": false, "least_direct_gap_eV": 0.58, "density_g_per_cm3": 4.53, "volume_Å3_per_atom": 31.09, "magnetic_order_without_the_4f_moments_of_Nd": "ferromagnetic", "kind_of_order_is_decided_in_this_method": false, "net_moment_without_the_4f_moments_of_Nd_μB_per_formula_unit": 1.0, "dimensions_of_bonding": 3, "is_polar": false, "nearest_neighbours_Å": {"Nd–S": 2.87, "Ce–S": 2.88, "Cs–S": 3.49}, "neighbours": {"Cs": "6 S (3 at 3.49 and 3 at 3.50 Å) [CsS₆ trigonal prism]", "Ce": "6 S at 2.88 Å [CeS₆ octahedron, angles 85 to 95°]", "Nd": "6 S at 2.87 Å [NdS₆ octahedron, angles 85 to 95°]", "S1": "3 Nd at 2.87 Å and 3 Cs at 3.49 Å", "S2": "3 Ce at 2.88 Å and 3 Cs at 3.50 Å"}, "lowest_mixture_of_other_formulas": [{"formula": "CsNdS2", "space_group": "P6_3/mmc", "share_of_atoms": 0.5, "formation_energy_eV_per_atom": -2.136, "structure_is_from": "the Materials Project"}, {"formula": "CsCeS2", "space_group": "P6_3/mmc", "share_of_atoms": 0.5, "formation_energy_eV_per_atom": -2.132, "structure_is_by_analogy": true}], "energy_above_that_mixture_meV_per_atom": 1}, "structure": {"cell": {"a": 4.229, "c": 16.061}, "sites": [["Cs", "2d", "1/3", "2/3", 0.2505], ["Ce", "1a", 0, 0, 0], ["Nd", "1b", 0, 0, 0.5], ["S", "2d", "1/3", "2/3", 0.5941], ["S", "2d", "1/3", "2/3", 0.9054]], "relaxed_in": "r²SCAN+rVV10", "before_relaxation": {"source": "a calculated one from the Open Quantum Materials Database", "space_group": "P-3m1", "cell": {"a": 4.274, "c": 16.187}, "sites": [["Cs", "2d", "1/3", "2/3", 0.2508], ["Ce", "1a", 0, 0, 0], ["Nd", "1b", 0, 0, 0.5], ["S", "2d", "1/3", "2/3", 0.593], ["S", "2d", "1/3", "2/3", 0.9037]]}}, "notes_on_the_results": {"notes": ["Through its 6 S, Ce shares edges with 6 Ce. Through its 6 S, Nd shares edges with 6 Nd. That count leaves out Cs.", "The magnetic order is undecided, since the lowest states are too close to rank with confidence.", "The band gap is indirect, from K to M. Both edges of the gap belong to the majority spin. The least direct gap within one spin lies at M."], "on_the_method": {"known_error": "On compounds with a large volume per atom in our tests, it missed measured formation enthalpies by 0.06 eV per atom and volumes by 1.7% on average. Its competing phases and elements may have used any of our builds. Put on one zero, their energies agreed within 0.13 meV per atom in nine of ten, but about one magnetic run in fifty ended in another state."}}, "run_times": {"relaxation_and_ground_state": ["The learned potential PET-OMat, first guess at the structure, which DFT may not use (8 atoms): 10 s on 4 vCPUs (Intel Xeon).", "Our DFT code, r²SCAN+rVV10 single point, 4 runs (spin-polarised): from 29 s (8 atoms, 72 k-points, light settings) to 77 s (16 atoms, 36 k-points, light settings) on 4 vCPUs (Intel Xeon), summing to 3.5 min.", "Our DFT code, r²SCAN+rVV10 single point, 7 runs (spin-polarised): from 27 s (16 atoms, 36 k-points, light settings) to 2.4 min (32 atoms, 72 k-points) on 16 vCPUs (Intel Xeon), summing to 6.9 min.", "Our DFT code, r²SCAN+rVV10 relaxation (8 atoms, 98 k-points, spin-polarised, 5 steps): 56 s on 16 vCPUs (Intel Xeon).", "Our DFT code, r²SCAN+rVV10 single point (8 atoms, 72 k-points, light settings): 8 s on 4 vCPUs (Intel Xeon).", "Our DFT code, r²SCAN+rVV10 single point with band energies, 3 runs (8 atoms, 288 k-points, spin-polarised): from 11 s (bands at 30 k-points) to 42 s (bands at 96 k-points) on 16 vCPUs, summing to 89 s.", "Together these used 2.7 vCPU-hours."]}}